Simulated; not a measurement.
{"formula": "Ni3Ir2", "space_group": "R-3m", "property": "plasma frequency and Fermi velocity", "method": {"name": "r²SCAN", "program": "The DFT code and BoltzTraP2 26.3.1", "known_error": "In our tests on 28 metals, its plasma frequencies missed the measured ones by 13% in the median and were mostly too high, most of all in the magnets Fe and FeSn, at 1.7 and 2.6 times the measured."}, "notes": ["BoltzTraP2 interpolated the bands from 299 irreducible k-points. The sums over the Fermi surface are at 300 K, without spin–orbit coupling. The plasma frequency is Drude's, unscreened. All electrons are taken to have one mean free path λ, which isn't calculated. Correlations that make electrons heavier are left out.", "These are the figures of the magnetic order that is given, and can change much with that order.", "The remaining notes are on the crystal's structure and ground state.", "r²SCAN can give a metal moments that are too large, or that the real one lacks, and can choose the wrong order."], "values": {"plasma_frequency_eV": 6.36, "rms_fermi_velocity_1e5_m_per_s": 4.36, "resistivity_times_mean_free_path_1e-16_ohm_m2": 6.35, "lowest_plasma_frequency_eV": 4.95, "highest_plasma_frequency_eV": 6.95, "resistivity_times_mean_free_path_along_best_axis_1e-16_ohm_m2": 5.45, "resistivity_times_mean_free_path_along_worst_axis_1e-16_ohm_m2": 9.49, "spin_polarisation_of_current_percent": 14}, "structure": {"cell": {"a": 2.631, "c": 31.076}, "sites": [["Ni", "3a", 0, 0, 0], ["Ni", "6c", 0, 0, 0.1979], ["Ir", "6c", 0, 0, 0.4011]], "relaxed_in": "r²SCAN", "starting_structure": "a calculated one from the Alexandria database"}, "ground_state": {"method": "r²SCAN", "program": "dft", "energy_above_hull_meV_per_atom": 58, "magnetic_order": "ferromagnetic"}, "notes_on_the_results": {"notes": ["The plasma frequency is 6.95 eV in the ab plane and 4.95 along c, with a root mean square of 6.36.", "The resistivity times λ is 5.45 × 10⁻¹⁶ Ω m² in the ab plane and 9.49 along c, with a harmonic mean of 6.35.", "The mean plasma frequency is 4.80 eV for the majority spin and 4.16 eV for the minority spin, which add in squares. In these sums the two spins have 0.32 and 0.69 states per eV and atom, with root-mean-square velocities of 5.84 and 3.46 × 10⁵ m/s. With one relaxation time, the current's spin polarisation is 14%, in favour of the majority spin."]}, "run_times": {"this_property": ["r²SCAN single point with band energies, 3 runs (5 atoms, 1,600 k-points, spin-polarised): from 12 s (bands at 160 k-points) to 15 s (bands at 320 k-points) on 16 vCPUs (AMD EPYC), summing to 40 s.", "BoltzTraP2, band interpolation and Boltzmann transport, 2 runs (5 atoms): 40 s (19 bands, 299 irreducible k-points) and 42 s (20 bands, 160 irreducible k-points) on 4 vCPUs (AMD EPYC).", "Together these used 16 vCPU-minutes."]}}